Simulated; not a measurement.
{"formula": "Zr3V3C", "space_group": "Fd-3m", "property": "shifts of the vibrations at Γ with pressure", "method": {"name": "harmonic modes at Γ, from force constants by displacements in r²SCAN, in cells with 2% less and more volume, with the shape and atoms relaxed, in the same magnetic order", "program": "The DFT code, with our own scripts for the modes and their slopes", "known_error": "In our only test on a metal, Sb, the slope was nearly twice the measured one, while in 14 insulators without moments, half of 62 measured slopes, all under 10 cm⁻¹ per GPa, were met within 0.4."}, "notes": ["A Grüneisen parameter is −d ln ν/d ln V, and a slope is that times the frequency over the bulk modulus, both at zero pressure and 0 K.", "In our tests, two codes' Grüneisen parameters differed by up to 0.15 for lines above 170 cm⁻¹, and mostly by up to 0.4 for those from 90 to 150, and none under 90 was compared. For a line near 90 cm⁻¹ that pressure softens fast, they were −5.9 and −4.4.", "The magnetic order lowers the symmetry, and so splits some lines. Their means are given.", "The k-points can move a metal's low modes far: in our tests a denser mesh raised one by half in one metal, and made a large imaginary one real in another.", "The remaining notes are on the crystal's structure and ground state.", "r²SCAN can give a metal moments that are too large, or that the real one lacks, and can choose the wrong order."], "caution": "Some of these results are doubtful; see the notes after them.", "structure": {"origin_choice": 2, "cell": {"a": 12.302}, "sites": [["Zr", "48f", 0.4359, 0.125, 0.125], ["V", "16c", 0, 0, 0], ["V", "32e", 0.2012, 0.2012, 0.2012], ["C", "16d", 0.5, 0.5, 0.5]], "relaxed_in": "r²SCAN", "starting_structure": "a calculated one from the Materials Project"}, "values": {"highest_mode_slope_cm-1_per_GPa": 7.3, "highest_mode_gruneisen_parameter": 1.36, "least_gruneisen_parameter_of_modes_from_50_cm-1": null, "modes": [{"frequency_cm-1": 98, "symmetry": "T1u", "allowed_in": "infrared", "gruneisen_parameter": null, "slope_cm-1_per_GPa": null, "kinetic_energy_and_motion": "V 79%, Zr 20%"}, {"frequency_cm-1": 117, "symmetry": "T1g", "allowed_in": "neither Raman nor infrared", "gruneisen_parameter": 0.7, "slope_cm-1_per_GPa": 0.7, "kinetic_energy_and_motion": "Zr 84%, V 16%"}, {"frequency_cm-1": 119, "symmetry": "Eu", "allowed_in": "neither Raman nor infrared", "gruneisen_parameter": 0.9, "slope_cm-1_per_GPa": 1.0, "kinetic_energy_and_motion": "Zr 89%"}, {"frequency_cm-1": 131, "symmetry": "Eg", "allowed_in": "Raman", "gruneisen_parameter": 1.2, "slope_cm-1_per_GPa": 1.5, "kinetic_energy_and_motion": "Zr 79%, V 21%"}, {"frequency_cm-1": 131, "symmetry": "T2u", "allowed_in": "neither Raman nor infrared", "gruneisen_parameter": 0.3, "slope_cm-1_per_GPa": 0.4, "kinetic_energy_and_motion": "Zr 72%, V 25%"}, {"frequency_cm-1": 138, "symmetry": "T2g", "allowed_in": "Raman", "gruneisen_parameter": 2.1, "slope_cm-1_per_GPa": 2.9, "kinetic_energy_and_motion": "Zr 95%"}, {"frequency_cm-1": 138, "symmetry": "Eg", "allowed_in": "Raman", "gruneisen_parameter": null, "slope_cm-1_per_GPa": null, "kinetic_energy_and_motion": "V 79%, Zr 21%"}, {"frequency_cm-1": 143, "symmetry": "T2g", "allowed_in": "Raman", "gruneisen_parameter": null, "slope_cm-1_per_GPa": null, "kinetic_energy_and_motion": "Zr 80%, V 20%"}, {"frequency_cm-1": 148, "symmetry": "A1g", "allowed_in": "Raman", "gruneisen_parameter": null, "slope_cm-1_per_GPa": null, "kinetic_energy_and_motion": "Zr 100%"}, {"frequency_cm-1": 149, "symmetry": "A2u", "allowed_in": "neither Raman nor infrared", "gruneisen_parameter": null, "slope_cm-1_per_GPa": null, "kinetic_energy_and_motion": "Zr 59%, V 41%"}, {"frequency_cm-1": 149, "symmetry": "Eu", "allowed_in": "neither Raman nor infrared", "gruneisen_parameter": null, "slope_cm-1_per_GPa": null, "kinetic_energy_and_motion": "V 99%"}, {"frequency_cm-1": 150, "symmetry": "T2u", "allowed_in": "neither Raman nor infrared", "gruneisen_parameter": 2.3, "slope_cm-1_per_GPa": 3.3, "kinetic_energy_and_motion": "V 81%, Zr 18%"}, {"frequency_cm-1": 153, "symmetry": "T2g", "allowed_in": "Raman", "gruneisen_parameter": null, "slope_cm-1_per_GPa": null, "kinetic_energy_and_motion": "V 82%, Zr 18%"}, {"frequency_cm-1": 158, "symmetry": "T1u", "allowed_in": "infrared", "gruneisen_parameter": 2.2, "slope_cm-1_per_GPa": 3.3, "kinetic_energy_and_motion": "V 57%, Zr 43%"}, {"frequency_cm-1": 161, "symmetry": "T1u", "allowed_in": "infrared", "gruneisen_parameter": null, "slope_cm-1_per_GPa": null, "kinetic_energy_and_motion": "Zr 68%, V 31%"}, {"frequency_cm-1": 162, "symmetry": "T1g", "allowed_in": "neither Raman nor infrared", "gruneisen_parameter": 1.9, "slope_cm-1_per_GPa": 3.0, "kinetic_energy_and_motion": "V 68%, Zr 32%"}, {"frequency_cm-1": 179, "symmetry": "T1g", "allowed_in": "neither Raman nor infrared", "gruneisen_parameter": 2.0, "slope_cm-1_per_GPa": 3.5, "kinetic_energy_and_motion": "Zr 84%, V 16%"}, {"frequency_cm-1": 180, "symmetry": "A2u", "allowed_in": "neither Raman nor infrared", "gruneisen_parameter": null, "slope_cm-1_per_GPa": null, "kinetic_energy_and_motion": "V 59%, Zr 41%"}, {"frequency_cm-1": 182, "symmetry": "T1u", "allowed_in": "infrared", "gruneisen_parameter": 0.64, "slope_cm-1_per_GPa": 1.1, "kinetic_energy_and_motion": "Zr 95%"}, {"frequency_cm-1": 188, "symmetry": "T2u", "allowed_in": "neither Raman nor infrared", "gruneisen_parameter": null, "slope_cm-1_per_GPa": null, "kinetic_energy_and_motion": "V 51%, Zr 48%"}, {"frequency_cm-1": 189, "symmetry": "Eu", "allowed_in": "neither Raman nor infrared", "gruneisen_parameter": null, "slope_cm-1_per_GPa": null, "kinetic_energy_and_motion": "V 91%"}, {"frequency_cm-1": 197, "symmetry": "T2u", "allowed_in": "neither Raman nor infrared", "gruneisen_parameter": 0.67, "slope_cm-1_per_GPa": 1.3, "kinetic_energy_and_motion": "Zr 53%, V 43%"}, {"frequency_cm-1": 204, "symmetry": "T2g", "allowed_in": "Raman", "gruneisen_parameter": 1.21, "slope_cm-1_per_GPa": 2.4, "kinetic_energy_and_motion": "V 92%"}, {"frequency_cm-1": 209, "symmetry": "T1u", "allowed_in": "infrared", "gruneisen_parameter": null, "slope_cm-1_per_GPa": null, "kinetic_energy_and_motion": "V 97%"}, {"frequency_cm-1": 242, "symmetry": "T2g", "allowed_in": "Raman", "gruneisen_parameter": 1.44, "slope_cm-1_per_GPa": 3.4, "kinetic_energy_and_motion": "Zr 99%"}, {"frequency_cm-1": 243, "symmetry": "T1u", "allowed_in": "infrared", "gruneisen_parameter": 2.83, "slope_cm-1_per_GPa": 6.6, "kinetic_energy_and_motion": "V 99%"}, {"frequency_cm-1": 247, "symmetry": "A1g", "allowed_in": "Raman", "gruneisen_parameter": null, "slope_cm-1_per_GPa": null, "kinetic_energy_and_motion": "V 100%"}, {"frequency_cm-1": 272, "symmetry": "A2u", "allowed_in": "neither Raman nor infrared", "gruneisen_parameter": 1.67, "slope_cm-1_per_GPa": 4.4, "kinetic_energy_and_motion": "V 100%"}, {"frequency_cm-1": 467, "symmetry": "T2u", "allowed_in": "neither Raman nor infrared", "gruneisen_parameter": 1.34, "slope_cm-1_per_GPa": 6.1, "kinetic_energy_and_motion": "C 91%; stretches Zr–C"}, {"frequency_cm-1": 471, "symmetry": "T1u", "allowed_in": "infrared", "gruneisen_parameter": null, "slope_cm-1_per_GPa": null, "kinetic_energy_and_motion": "C 95%; stretches Zr–C"}, {"frequency_cm-1": 511, "symmetry": "A2u", "allowed_in": "neither Raman nor infrared", "gruneisen_parameter": null, "slope_cm-1_per_GPa": null, "kinetic_energy_and_motion": "C 99%; stretches Zr–C"}, {"frequency_cm-1": 534, "symmetry": "T1u", "allowed_in": "infrared", "gruneisen_parameter": 1.1, "slope_cm-1_per_GPa": 5.7, "kinetic_energy_and_motion": "C 98%; stretches Zr–C"}, {"frequency_cm-1": 553, "symmetry": "Eu", "allowed_in": "neither Raman nor infrared", "gruneisen_parameter": 1.36, "slope_cm-1_per_GPa": 7.3, "kinetic_energy_and_motion": "C 99%; stretches Zr–C"}], "bulk_modulus_GPa": 103}, "ground_state": {"method": "r²SCAN", "program": "dft", "energy_above_hull_meV_per_atom": 87, "magnetic_order": "antiferromagnetic"}, "notes_on_the_results": {"notes": ["The lines at 98, 138, 143, 148, 149, 149, 153, 161, 180, 188, 189, 209, 247, 471 and 511 cm⁻¹ move too unevenly on the two sides to have a single slope. Squeezing and stretching give Grüneisen parameters of 1.00 and −3.84 at 98 cm⁻¹; 11.81 and −0.61 at 138 cm⁻¹; 0.62 and −2.43 at 143 cm⁻¹; 5.99 and −10.73 at 148 cm⁻¹; 2.76 and 0.76 at 149 cm⁻¹; 3.04 and −5.02 at 149 cm⁻¹; 2.58 and 0.71 at 153 cm⁻¹; 0.42 and −0.80 at 161 cm⁻¹; −0.20 and 1.19 at 180 cm⁻¹; 1.92 and 0.96 at 188 cm⁻¹; 3.04 and 0.81 at 189 cm⁻¹; 2.83 and 1.47 at 209 cm⁻¹; 1.59 and −0.17 at 247 cm⁻¹; 1.33 and 0.56 at 471 cm⁻¹; 0.56 and −0.18 at 511 cm⁻¹. Any other figure for such a line is the mean of the two sides', and counts as no value.", "If it's really a metal, free electrons largely hide the infrared lines.", "Its stability wasn't tested further by a spectrum from frozen waves.", "The remaining notes are on the crystal's structure and ground state.", "In its magnetic order, a distortion strains the crystal by up to 0.7% and shifts atoms by up to 0.01 Å, which is averaged out in the structure that is given."]}, "run_times": {"this_property": ["r²SCAN relaxation in a fixed cell, 7 runs (28 atoms, 192 k-points, spin-polarised): from 86 s (1 step) to 8.0 min (9 steps) on 16 vCPUs (AMD EPYC), summing to 32 min.", "r²SCAN finite-difference Γ-point phonons with their ground state, 3 runs (28 atoms, 192 k-points, spin-polarised): 2.2 to 2.8 h each on 16 vCPUs (AMD EPYC), summing to 7.8 h.", "Together these used 133 vCPU-hours."]}}